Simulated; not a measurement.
{"formula": "AgHg2InS4", "space_group": "I-42m", "property": "electronic permittivity and Born charges", "method": {"name": "HSE06 perturbation theory, with the ions held, on the structure from r²SCAN+rVV10", "program": "dft", "known_error": "In our tests of HSE06 on 19 crystals without moments, the electronic permittivity was typically 2% from the measured one, and at worst 35% too low."}, "notes": ["The structure's stability wasn't tested in HSE06.", "The remaining notes are on the crystal's structure and ground state.", "The ground state's two gaps alone don't show whether spin–orbit coupling has inverted the bands.", "r²SCAN+rVV10 puts Cu's and Ag's filled d levels too high, so such a compound's gap is typically 0.6 to 1.1 eV too narrow, and can close."], "caution": "Some of these results are doubtful; see the notes after them.", "values": {"electronic_permittivity": null, "refractive_index": null, "principal_refractive_indices": null, "birefringence": null, "reflectance_below_the_gap": null, "electronic_polarisability_Å3_per_formula_unit": null, "electronic_permittivity_tensor": null, "born_charges_e": null}, "structure": {"cell": {"a": 5.883, "c": 11.514}, "sites": [["Ag", "2a", 0, 0, 0], ["Hg", "4d", 0, 0.5, 0.25], ["In", "2b", 0, 0, 0.5], ["S", "8i", 0.2457, 0.2457, 0.3789]], "relaxed_in": "r²SCAN+rVV10", "starting_structure": "a calculated one from the Alexandria database"}, "ground_state": {"method": "r²SCAN+rVV10", "program": "dft", "energy_above_hull_meV_per_atom": 23, "magnetic_order": "none"}, "notes_on_the_results": {"notes": ["The numbers that follow are only as calculated, and are too unsure to count as results. The response to a field didn't converge with the k-points of our usual mesh, nor with those of a finer one.", "Electronic permittivity ε∞, with the ions held: 6.87 in the plane of a and b and 6.79 along c, with a mean of 6.85. Well below the gap and above the vibrations, the mean gives a refractive index of 2.616, and the birefringence is 0.016, with the lower index for a field along c.", "Born charges in e, as means over directions: Ag +1.19, Hg +2.72, In +2.93, S −2.39 (principal values −2.85, −2.65 and −1.68).", "Where the gap without exact exchange is narrow or closed, as it is here, HSE06's electronic permittivity can be far off.", "Spin–orbit coupling may invert the bands, and these values, which leave it out, could then be far off."]}, "run_times": {"this_property": ["HSE06 single point (8 atoms, 36 k-points): 28 s on 16 vCPUs (AMD EPYC).", "HSE06 DFPT permittivity and Born charges with their ground state (8 atoms, 36 k-points): 7.5 min on 16 vCPUs (AMD EPYC).", "HSE06 DFPT permittivity and Born charges with their ground state (8 atoms, 147 k-points): 39 min on 32 vCPUs (Intel Xeon).", "Together these used 23 vCPU-hours."]}}